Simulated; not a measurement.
{"what": "The least recoil energy that knocks SiH off a surface, as in sputtering and in the ion step of plasma atomic layer etching", "surface": "Si₀.₅Ge₀.₅(100)-(2×1), with one H on each dimer atom, then modified (added O: 2 in the cell, or 1.6 per nm²)", "kick": "It's given to the group SiH, led by its Si, along the outward normal.", "series": "Other records change the material, its ending, the modifier, its coverage, the kicked atoms or the angle.", "method": "Born–Oppenheimer molecular dynamics in plane-wave PAW DFT, with r²SCAN in VASP, a cutoff of 400 eV and no dipole correction. It has a shifted 2×2 mesh, Gaussian smearing of 0.08 eV, whose free energy it follows, and the PAW files Ge, H, O and Si.", "search": "The kicked atoms are given one common velocity, and the rest start still, at 0 K. Velocity Verlet moves them on VASP's forces, with no thermostat and a time step that keeps each move under about 0.1 Å. As bonds stretch, the electrons are solved again from spin-polarised starts, and a lower state is taken. A trial near the threshold then goes back to about where that state became the lower. The energy that it still gains is added to the outward motion of the kicked atoms and their ligands. A trial ends once the leading atom has turned back, or has come clear, with whatever it carries, by 2.5 Å more than the covalent radii's sum and at least 4 Å, or by 0.8 Å less once it's over the whole slab and pulled by under 0.2 eV/Å. One that does neither in 1.6 ps or 700 steps, or that nears the slab's next image, counts as not leaving. One that is clear counts as leaving if it has energy to spare. That is its kinetic energy along the normal, less the binding that remains and the numerical drift of the total energy, of which a hot molecule, or one with atoms that weren't kicked, is charged only its rise's share. The binding comes from the slab and the fragment calculated apart, each neutral and as it stands. Kicks are tried until one that takes it off and one that doesn't lie within 6%. That assumes that a stronger kick never does less, which can fail where the atom runs into others or can take them with it. Where that seemed likely, a weaker kick was tried too.", "limits": "This is one site and one direction, and counts only the first flight. What leaves is taken to be neutral, and the electrons stay in their lowest state that was found. Their total spin is free to change, which a real flight may be too quick for, and would then cost more. There are no vibrations, which would spread the threshold, and no spin–orbit coupling, which would lower it for a heavy open-shell atom. It isn't the ion energy at which sputtering begins, since an ion passes on only part of its energy, and that has to be turned outwards.", "check_against_measurements": "Three thresholds in r²SCAN were checked against electron-beam damage. A threshold's largest part is the energy to free an atom, which was checked by 24 elements' cohesive energies, without zero-point or spin–orbit terms. In r²SCAN those are a mean of 0.36 eV (6%) off, and the differences between elements 0.51 eV (25%), of which 94% have the right sign. The three thresholds meet the marks that were set beforehand, and those differences miss theirs, of 20%. Neither check has a surface of this sort, so it's unchecked.", "slab": "Ge₂₈H₂₄O₂Si₂₈, over 122 Å². The slab was cut from the bulk crystal, with 7 atomic layers and an H-capped back. The lowest 2 layers and their H are held. Of the surface before its modification: The alloy is one random arrangement, with each layer half Ge and every dimer Si–Ge, whereas Ge gathers at a real face. The modified layer is the lowest, in r²SCAN+rVV10 in our DFT code, of those that learned potentials proposed after 3,735 trial structures. A plasma leaves a layer that is less ordered, and often thicker. Its lattice is r²SCAN+rVV10's, from our DFT code. Its free atoms were relaxed in r²SCAN in VASP, to a largest force of 0.04 eV/Å.", "threshold_in_r²SCAN": {"eV": 11.2, "between_eV": [11.08, 11.69], "found": "where the spare energy vanishes, by interpolation", "the_Si_leaves_just_above_it_as": "SiH", "ratio_to_the_frozen_removal_energy": 1.37, "note": "After a kick of 11.08 eV, SiH comes clear, but too slowly along the normal to get away. It then still has 0.8 eV of sideways motion, and wasn't followed further, so it might bounce off, and a kick under this threshold remove it in the end."}, "the_kicked_atoms": {"about": "In r²SCAN, before the kick. Bonds are judged by distance, up to 1.25 times the covalent radii's sum, but none is counted between a compound's cations, and only one for an H on a non-metal. Bader's charges scatter by about 0.1 e between like atoms, and divide a bond between the host's own atoms unreliably.", "kicked_mass_Da": 29.1, "depth_of_the_Si_under_the_highest_atom_Å": 1.36, "bonds_to_the_rest_Å": {"Si–Ge": [2.4, 2.42], "Si–O": [1.64]}, "bonds_within_the_group_Å": {"Si–H": [1.49]}, "Bader_charges_e": {"the_kicked_Si": 1.71, "the_whole_group": 1.08, "mean_of_the_atoms_that_hold_it": {"Ge": 0.0, "O": -1.63}}, "the_slab's_gap_on_these_k_points_eV": 1.8}, "frozen_removal_energy": {"about": "The energy to take the kicked atoms far away with every atom frozen, theirs and the slab's, as single points on the r²SCAN structure. The slab and the free atoms are each neutral, and each the lowest that a few starting spins led to. The other methods start from r²SCAN's electronic states, and only rVV10 has long-range dispersion. Nothing relaxes, so it's more than a desorption energy.", "eV": {"r²SCAN": 8.14, "r²SCAN+rVV10": 8.29, "PBEsol": 7.97, "RPBE": 6.93, "HSE06": 8.33}, "the_methods": "agree that it costs energy", "spread_eV": 1.4, "spread_%_of_r²SCAN's": 17.2, "moments_in_r²SCAN_μB": {"free SiH": 1, "the slab that is left": 0.99}}, "trials_in_r²SCAN": [{"kick_eV": 11.08, "outcome": "SiH comes clear, but would fall back", "after_fs": 124, "steps_calculated": 123, "highest_rise_of_the_group's_centre_Å": 3.72, "kinetic_energy_along_the_normal_eV": 0.07, "binding_that_remains_eV": 0.16, "spare_eV": -0.1, "gained_by_changes_of_spin_state_eV": 0.01, "drift_of_the_total_energy_%_of_the_kick": 0.2}, {"kick_eV": 11.69, "outcome": "SiH leaves", "after_fs": 95, "steps_calculated": 99, "highest_rise_of_the_group's_centre_Å": 4.01, "kinetic_energy_along_the_normal_eV": 0.83, "binding_that_remains_eV": 0.15, "spare_eV": 0.67, "gained_by_changes_of_spin_state_eV": 0.02, "drift_of_the_total_energy_%_of_the_kick": 0.3}], "the_slowest_flight_that_left": {"about": "In r²SCAN, after the kick of 11.69 eV. The rise, the kinetic energy and the pull are along the normal, for the centre of mass of the kicked atoms with any ligands that hung on them, less any that have broken away. Their moment is that within the PAW spheres, which hold only part of it.", "columns": ["fs", "rise_Å", "kinetic_energy_eV", "the_cell's_potential_energy_eV", "pull_back_eV_per_Å", "moment_μB"], "rows": [[6.11, 0.53, 10.46, 1.2, 4.41, 0.0], [12.92, 1.06, 7.54, 3.71, 6.11, 0.0], [19.96, 1.51, 5.18, 5.29, 4.47, 0.18], [30.08, 2.03, 3.22, 6.25, 3.05, 0.08], [42.14, 2.53, 2.05, 7.21, 1.55, 0.11], [56.86, 3.03, 1.42, 7.77, 1.21, 0.18], [73.93, 3.5, 0.99, 8.16, 0.52, 0.25], [94.84, 4.01, 0.83, 8.4, 0.2, 0.28]], "hardest_pull_eV_per_Å": 6.11, "at_a_rise_of_Å": 1.06, "as_SiH_comes_clear": {"angle_from_the_normal_deg": 45, "kinetic_energy_of_its_sideways_motion_eV": 0.86, "kinetic_energy_of_its_rotation_and_vibration_eV": 0.41, "kinetic_energy_of_the_slab_eV": 1.22, "largest_move_of_an_atom_of_the_slab_Å": 1.43}}, "tests_of_the_method": {"The frozen removal energy in r²SCAN on a Γ-centred 3×3 mesh": {"eV": 8.14, "difference_eV": 0.0, "difference_%": 0.0}}, "structure": {"about": "In Å, with atoms counted from 0.", "cell": [[11.067, 0.0, 0.0], [0.0, 11.067, 0.0], [0.0, 0.0, 25.0]], "symbols": ["Si", "Si", "Ge", "Si", "Ge", "Si", "Ge", "Ge", "Ge", "Si", "Ge", "Si", "Si", "Si", "Ge", "Ge", "H", "H", "H", "H", "H", "H", "H", "H", "H", "H", "H", "H", "H", "H", "H", "H", "Si", "Ge", "Ge", "Si", "Ge", "Si", "Si", "Ge", "Si", "Ge", "Si", "Ge", "Si", "Ge", "Ge", "Si", "Ge", "Si", "Si", "Ge", "Si", "Ge", "Ge", "Si", "Ge", "Si", "Si", "Ge", "Ge", "Ge", "Si", "Si", "Si", "Ge", "Si", "Ge", "Si", "Ge", "Si", "Ge", "H", "H", "H", "H", "H", "H", "H", "H", "O", "O"], "positions": [[8.3, 5.533, 2.959], [0.0, 8.3, 2.959], [8.3, 0.0, 2.959], [0.0, 2.767, 2.959], [2.767, 5.533, 2.959], [5.533, 8.3, 2.959], [2.767, 0.0, 2.959], [5.533, 2.767, 2.959], [9.683, 4.15, 4.343], [1.383, 6.917, 4.343], [9.683, 9.683, 4.343], [1.383, 1.383, 4.343], [4.15, 4.15, 4.343], [6.917, 6.917, 4.343], [4.15, 9.683, 4.343], [6.917, 1.383, 4.343], [7.483, 4.721, 2.046], [9.133, 6.326, 2.044], [0.831, 9.102, 2.049], [10.237, 7.505, 2.044], [7.467, 10.225, 2.018], [9.121, 0.841, 2.006], [10.257, 1.954, 2.036], [0.807, 3.582, 2.037], [3.584, 6.371, 2.0], [1.93, 4.685, 2.029], [6.342, 9.119, 2.042], [4.724, 7.488, 2.036], [1.928, 10.234, 2.017], [3.598, 0.842, 2.015], [6.372, 3.599, 2.017], [4.704, 1.916, 2.021], [0.047, 5.517, 5.731], [2.752, 8.274, 5.732], [11.052, 0.048, 5.752], [2.715, 2.825, 5.665], [5.557, 5.52, 5.728], [8.263, 8.275, 5.686], [5.539, 11.069, 5.684], [8.335, 2.745, 5.811], [1.385, 4.13, 7.161], [4.178, 6.918, 7.194], [1.38, 9.696, 7.032], [4.112, 1.404, 6.964], [6.947, 4.168, 7.12], [9.63, 6.867, 7.056], [6.901, 9.683, 7.087], [9.718, 1.385, 7.252], [2.825, 5.468, 8.634], [5.374, 8.52, 8.513], [2.673, 11.138, 8.301], [5.57, 2.722, 8.379], [8.27, 5.504, 8.512], [11.096, 8.281, 8.366], [8.363, 10.959, 8.612], [0.03, 2.773, 8.597], [4.299, 4.009, 9.991], [7.342, 6.809, 10.269], [3.949, 9.88, 9.741], [6.846, 1.295, 9.895], [9.656, 4.181, 9.952], [1.371, 6.949, 9.914], [9.871, 9.587, 9.92], [1.433, 1.32, 9.825], [6.016, 4.475, 11.609], [9.168, 7.808, 11.341], [4.966, 0.412, 11.079], [7.901, 3.0, 11.242], [10.719, 5.96, 11.21], [2.259, 8.892, 11.103], [0.528, 10.627, 11.065], [3.252, 2.146, 11.138], [5.454, 4.305, 12.974], [8.819, 8.218, 12.783], [5.3, -0.076, 12.446], [8.451, 2.444, 12.575], [11.177, 5.516, 12.555], [2.75, 8.582, 12.533], [0.156, 11.018, 12.454], [2.836, 2.508, 12.581], [6.602, 6.0, 11.486], [6.242, 7.862, 9.734]], "held_atoms": [0, 1, 2, 3, 4, 5, 6, 7, 8, 9, 10, 11, 12, 13, 14, 15, 16, 17, 18, 19, 20, 21, 22, 23, 24, 25, 26, 27, 28, 29, 30, 31], "kicked_atoms": [64, 72], "direction_of_the_kick": [0, 0, 1], "moves_of_over_0.2_Å_by_the_end_of_the_trial_at_11.69_eV": {"Si 49": [0.11, -0.31, 0.33], "Si 52": [-0.22, 0.06, 0.29], "Si 57": [-0.26, -0.43, 0.63], "Si 64": [1.27, 1.22, 4.05], "Ge 65": [-0.21, -0.14, 0.1], "Ge 67": [0.18, -0.04, 0.25], "H 72": [0.9, 0.18, 3.01], "H 75": [-0.91, 1.07, 0.26], "O 80": [-0.09, -0.73, 0.42], "O 81": [-0.45, -0.57, 0.53]}}, "run_times": ["r²SCAN relaxation in VASP (82 atoms): 264 s on 32 vCPUs (AMD EPYC).", "single point in VASP (r²SCAN), 6 runs (80 to 82 atoms): 71 to 1,022 s each on 32 vCPUs (AMD EPYC, Intel Xeon).", "single points of a free atom or molecule in VASP, in several spin states (r²SCAN), 3 runs (2 atoms): 30 to 76 s each on 16 vCPUs (AMD EPYC, Intel Xeon).", "a leg of a r²SCAN trajectory in VASP, 5 runs (82 atoms): 2,243 to 4,676 s each on 32 vCPUs (AMD EPYC, Intel Xeon).", "single points in VASP (r²SCAN, r²SCAN+rVV10, PBEsol, RPBE), 2 runs (80 to 82 atoms): 124 to 406 s each on 32 vCPUs (AMD EPYC, Intel Xeon).", "single points of a free atom or molecule in VASP, in several spin states (r²SCAN, r²SCAN+rVV10, PBEsol, RPBE) (2 atoms): 65 s on 16 vCPUs (AMD EPYC).", "r²SCAN single point in VASP, with Bader's charges by critic2 (82 atoms): 89 s on 32 vCPUs (AMD EPYC).", "single points in VASP (r²SCAN, HSE06), 2 runs (80 to 82 atoms): 976 to 1,951 s each on 32 vCPUs (AMD EPYC).", "single points of a free atom or molecule in VASP, in several spin states (r²SCAN, HSE06) (2 atoms): 75 s on 16 vCPUs (Intel Xeon)."]}